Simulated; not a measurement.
{"material": "amorphous Mg₄₄Al₃₄B₁₄Si₈ oxide", "nominal_atomic_percent": {"Al": 14.66, "B": 6.03, "Mg": 18.97, "O": 56.9, "Si": 3.45}, "how_its_cells_were_made": "The learned potential PET-MAD-S 1.6 cooled 6 melts of about 100 atoms (starting temperature 3300 to 3600 K) at 92 to 100 K/ps, with its pressure corrected to DFT's, to 45% of their starting temperature, and then to 300 K in a few ps. VASP, in r²SCAN+rVV10 without spin, then relaxed each glass's atoms and volume at 0 K. Springs kept the hot anions from pairing. So fast a quench leaves more disorder than a real glass has, and the composition may really crystallise or unmix.", "cell": "Number 5 of 6. One cell's values scatter about the glass's.", "atoms_in_the_cell": {"Al": 16, "B": 6, "Mg": 19, "O": 58, "Si": 3}, "structure": {"method": "A learned potential's quench, last relaxed in r²SCAN+rVV10 by our DFT code.", "cubic_cell_side_angstrom": 10.399, "positions_angstrom": {"Al": [[2.63, 7.02, 3.17], [2.01, 9.52, 9.41], [5.7, 10.39, 7.21], [9.81, 5.12, 5.79], [8.85, 6.38, 3.08], [3.84, 7.86, 7.24], [6.92, 4.03, 2.42], [7.64, 3.1, 5.2], [5.7, 3.82, 10.15], [7.85, 4.83, 7.93], [8.76, 3.06, 10.38], [7.91, 0.16, 4.89], [0.34, 5.17, 9.01], [5.73, 6.46, 3.6], [2.27, 1.03, 2.64], [3.73, 1.34, 0.24]], "B": [[9.99, 9.85, 8.37], [2.68, 4.45, 8.33], [3.25, 9.02, 1.31], [7.49, 0.29, 2.31], [1.14, 8.47, 5.08], [0.74, 5.4, 1.56]], "Mg": [[5.41, 2.79, 7.38], [3.32, 0.11, 5.56], [3.7, 4.4, 2.15], [9.98, 3.22, 2.95], [1.51, 6.91, 7.3], [4.72, 2.47, 4.18], [6.68, 0.78, 9.8], [1.43, 3.03, 0.23], [0.2, 0.59, 5.61], [10.15, 9.24, 2.89], [2.63, 2.01, 7.73], [7.06, 8.09, 1.58], [9.99, 0.61, 0.69], [4.17, 5.17, 5.64], [8.97, 8.09, 5.97], [6.0, 8.16, 5.4], [8.59, 1.62, 7.67], [5.07, 9.87, 2.81], [3.7, 6.56, 10.13]], "O": [[7.48, 7.78, 9.84], [8.58, 1.63, 5.59], [3.73, 0.8, 3.73], [5.94, 3.12, 5.52], [6.04, 8.2, 3.41], [2.39, 5.74, 8.75], [2.58, 0.84, 9.4], [8.55, 1.44, 9.72], [1.19, 7.73, 3.9], [8.42, 4.13, 6.4], [3.67, 3.98, 7.52], [6.8, 0.52, 3.54], [4.41, 4.83, 0.33], [1.11, 10.35, 1.88], [2.65, 8.41, 0.25], [9.99, 5.24, 2.31], [5.16, 2.12, 10.04], [1.65, 9.74, 5.08], [9.35, 9.63, 4.69], [0.4, 4.08, 4.77], [1.62, 1.99, 6.07], [6.38, 4.16, 8.55], [5.29, 7.77, 0.56], [10.19, 0.48, 7.53], [3.12, 6.72, 6.17], [8.12, 3.43, 3.54], [0.82, 4.88, 0.32], [3.11, 3.68, 4.56], [5.85, 6.24, 5.32], [0.3, 5.39, 7.23], [6.69, 10.2, 1.3], [6.71, 1.34, 7.78], [3.39, 8.48, 2.53], [5.78, 9.61, 8.89], [1.95, 5.8, 2.08], [4.27, 1.16, 6.93], [4.96, 7.2, 8.48], [7.11, 5.81, 2.65], [0.48, 8.0, 6.15], [2.82, 2.34, 1.41], [7.07, 9.6, 6.11], [7.26, 3.67, 0.72], [4.61, 9.12, 6.31], [9.05, 8.88, 8.03], [9.13, 4.19, 9.06], [8.82, 0.42, 2.24], [10.11, 2.62, 1.03], [10.07, 6.83, 9.4], [0.24, 9.75, 9.58], [1.71, 3.51, 8.76], [3.88, 10.28, 1.2], [5.34, 3.48, 2.68], [8.08, 6.57, 7.65], [2.45, 8.6, 8.03], [1.15, 2.09, 3.57], [9.02, 6.38, 4.83], [8.88, 7.89, 2.26], [4.06, 6.0, 3.37]], "Si": [[5.86, 8.1, 9.5], [8.75, 7.47, 8.83], [1.65, 3.04, 4.84]]}}, "density": {"method": "The volume that VASP's r²SCAN+rVV10 gave after the learned potential's quench.", "known_error": "It was 4% from the measured density (root mean square) in 45 oxide glasses and dense films.", "g_per_cm3": 2.91}, "thermal_conductivity": {"method": "Calculated by the harmonic theory of Allen and Feldman, in r²SCAN+rVV10 without spin, by our plane-wave PAW DFT code. That relaxed the cell's atoms again at its volume, to 0.003 eV/Å, and found its force constants by perturbation theory, at 500 eV and Γ. They were interpolated to 4×4×4 wavevectors, with the long-ranged forces of the Born charges. A mode's diffusivity sums its couplings to the others by the heat flux, and we gave that sum's delta function a Gaussian's standard deviation of 1.4 meV, which is four spacings of the lower half of the modes. The modes have Bose–Einstein statistics, and the structure is frozen at every temperature. Anharmonicity, the long free paths of sound waves, any electrons' heat and a film's interfaces are left out.", "known_error": "It usually reads low, and it failed its check on films. For about 55 bulk oxide glasses at room temperature, it gave a median 0.8 of the measured value, and 0.65 to 1.1 for eight in ten. About a quarter of those were measured as diffusivities, which we multiplied by our own heat capacities. For 19 oxide and nitride films the median was 0.8 too, but that range was 0.5 to 1.6, and it predicted the changes between one laboratory's films no better than assuming none. In–Zn and In–Ga–Zn oxides read 0.45 to 0.75, and no oxide of Hf or Zr could be checked. Other temperatures are nearly unchecked, and the cold values can be much lower still, as Si₃N₄'s was at 100 K.", "at_300_k_w_per_m_k": 1.3, "along_x_y_and_z_at_300_k_w_per_m_k": [1.33, 1.25, 1.31], "by_temperature_w_per_m_k": {"100 K": 0.572, "150 K": 0.863, "200 K": 1.06, "250 K": 1.2, "300 K": 1.3, "400 K": 1.42, "500 K": 1.49, "600 K": 1.53}}, "dielectric_response": {"method": "Perturbation theory in r²SCAN+rVV10 by our DFT code, on a shifted 2×2×2 mesh, with the ions' part from the harmonic modes at Γ. One soft mode can dominate that part in a cell.", "known_error": "These weren't themselves checked against measurements. In 356 oxide cells both constants were a median 2% above those of a method in VASP, whose static constant erred by about 25% against measured oxides. That one was 1.6 to 1.8 times too high for five of nine films with much La or Zr, and only 0.4 to 0.6 of the four highest measured constants, those of Nb₂O₅, SrTa₂O₆, LaLuO₃ and a bismuth borate.", "electronic_dielectric_constant": 2.71, "static_dielectric_constant": 7.54, "mean_born_charges_e": {"Al": 2.65, "B": 2.13, "Mg": 2.01, "O": -1.76, "Si": 3.02}}, "run_times": ["r²SCAN+rVV10 relaxation, perturbation theory with a field and Allen–Feldman sums in our DFT code (102 atoms): 433 s on 16 vCPUs (AMD EPYC)."]}